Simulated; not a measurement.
{"formula": "RhSnRuO6", "space_group": "P4_2nm", "property": "dielectric response", "method": {"name": "PBEsol+U (U = 3.5 eV on Ru) perturbation theory, at 0 K", "program": "dft", "known_error": "In our tests of PBEsol on magnetic insulators, nearly all with a U, the electronic permittivity was typically 17% above the measured one (17 crystals, whose mean errors ran from 5 to 40%), and the static one typically 15% off, mostly too high, and at worst by about 43% (19, many measured at room temperature), but no tested crystal had a moment on a 4d or 5d metal."}, "notes": ["HSE06, or a U, can also open a gap in a crystal that is really a metal, and an insulator's response then doesn't apply to it.", "The remaining notes are on the crystal's structure and ground state.", "Without a U, r²SCAN can turn an insulating oxide or halide with moments into a metal.", "The magnetic orders were compared without spin–orbit coupling, which is strong on Ru, and can change which is lowest.", "r²SCAN can give a metal moments that are too large, or that the real one lacks, and can choose the wrong order."], "caution": "Some of these results are doubtful; see the notes after them.", "values": {"static_permittivity": null, "electronic_permittivity": null, "ionic_permittivity": null, "refractive_index": null, "principal_refractive_indices": null, "birefringence": null, "reflectance_below_the_gap": null, "electronic_polarisability_Å3_per_formula_unit": null, "static_permittivity_tensor": null, "electronic_permittivity_tensor": null, "born_charges_e": null, "infrared_active_frequencies_cm-1": null, "permittivity_that_each_adds": null, "other_optical_frequencies_cm-1": null, "highest_polar_longitudinal_frequency_cm-1": null}, "structure": {"cell": {"a": 4.584, "c": 9.454}, "sites": [["Rh", "2a", 0, 0, 0], ["Sn", "2a", 0, 0, 0.3317], ["Ru", "2a", 0, 0, 0.6638], ["O", "4c", 0.1858, 0.1858, 0.8308], ["O", "4c", 0.1954, 0.1954, 0.5028], ["O", "4c", 0.1999, 0.1999, 0.1625]], "relaxed_in": "r²SCAN", "starting_structure": "a calculated one from the Alexandria database"}, "ground_state": {"method": "r²SCAN", "program": "dft", "energy_above_hull_meV_per_atom": 73, "magnetic_order": "ferrimagnetic"}, "notes_on_the_results": {"notes": ["No permittivity is given. In r²SCAN the gap is under 0.3 eV, so the crystal was relaxed again in PBEsol+U, with a U of 3.5 eV on Ru. These results are for that crystal, and the structure that is given is the one from which it began. The new cell is 0.4% smaller. In PBEsol+U the crystal has no gap, so it screens a steady field completely.", "The crystal has no gap in r²SCAN, and a separate run found one of 1.20 eV in HSE06. That gap is without spin–orbit coupling, which could narrow or close it."]}, "run_times": {"this_property": ["PBEsol+U single point, 12 runs (18 atoms, spin-polarised): from 13 s (32 k-points, light settings) to 58 s (75 k-points) on 4 vCPUs (Intel Xeon), summing to 5.6 min.", "PBEsol+U single point (18 atoms, 432 k-points, spin-polarised): 31 s on 16 vCPUs (Intel Xeon).", "PBEsol+U search for the lowest filling of the orbitals, 2 runs (18 atoms, 16 k-points, spin-polarised, light settings): 17 to 74 s each on 4 vCPUs (Intel Xeon).", "PBEsol+U relaxation (18 atoms, 192 k-points, spin-polarised, 5 steps): 20 s on 16 vCPUs (Intel Xeon).", "PBEsol+U single point with band energies, 4 runs (18 atoms, 432 k-points, spin-polarised): from 11 s (bands at 17 k-points) to 92 s (bands at 367 k-points) on 16 vCPUs, summing to 3.2 min.", "Together these used 94 vCPU-minutes."]}}